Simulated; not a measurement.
{"formula": "MnCl2", "space_group": "R-3m", "property": "relaxed structure and ground state", "method": {"name": "PBE+U (U = 3.9 eV on Mn)", "program": "dft", "in_general": "The crystal is relaxed with density functional theory in a plane-wave PAW code, using PBE+U, with spin. That is PBE, a GGA functional, with Dudarev's U of 2.4 eV on V, 2.8 eV on Cr, 3.9 eV on Mn, 3.5 eV on Fe, 3.32 eV on Co, 6.2 eV on Ni, 4.38 eV on Mo and 6.2 eV on W. DFT starts from a learned potential's guess (PET-MAD or PET-OMat) where that lies near the starting structure, and from the starting structure too where the guess goes far. A few collinear magnetic orders are tried wherever a moment survives, and the relaxation keeps the starting symmetry unless such an order, or an order of the orbitals, lowers it. All this is at 0 K, for perfectly ordered crystals, without zero-point energy, spin–orbit coupling or long-range dispersion forces. Each U acts on the metal's d orbitals, made orthogonal to its neighbours' orbitals. The values are those that Wang et al. use (2021, Sci. Rep. 11, 15496), but we refitted V's, Cr's and Fe's to measured enthalpies, since theirs act on other orbitals and are too strong on these. With a U the d electrons can settle in several states. So where a magnetic ion's electrons have a choice of orbitals, or a magnet has little or no gap, the DFT code searches for the lowest state within the cell. Where its orbitals have less symmetry than the crystal, the atoms are free to follow.", "caveats": ["The reference energies of O₂, F₂, Cl₂ and each metal with a U, and most values of U, were fitted to measured formation enthalpies, which may have included this crystal's."]}, "caution": "Some of these results are doubtful; see the notes after them.", "structure": {"cell": {"a": 3.771, "c": 20.229}, "sites": [["Mn", "3a", 0, 0, 0], ["Cl", "6c", 0, 0, 0.2645]], "relaxed_in": "PBE+U (U = 3.9 eV on Mn)", "starting_structure": "a calculated one from the Alexandria database", "before_relaxation": {"space_group": "R-3m", "cell": {"a": 3.71, "c": 19.604}, "sites": [["Mn", "3a", 0, 0, 0], ["Cl", "6c", 0, 0, 0.263]]}}, "values": {"volume_Å3_per_atom": 27.68, "density_g_per_cm3": 2.52, "formation_energy_eV_per_atom": -1.658, "band_gap_eV": 4.09, "least_direct_gap_eV": 4.1, "magnetic_order": "ferromagnetic", "net_spin_moment_μB_per_formula_unit": 5.0, "largest_atomic_spin_moment_μB": 4.53}, "notes_on_the_results": {"notes": ["Relaxed MnCl₂: space group R-3m, 3 atoms in the primitive cell, 27.68 Å³ per atom, 2.52 g/cm³", "Neighbours: Mn has 6 Cl at 2.58 Å [MnCl₆ octahedron, angles 86 to 94°]. Cl has 3 Mn at 2.58 Å. The shortest Mn–Mn distance is 3.77 Å.", "The strongest bonds, judged by their lengths, form layers, and the shortest contact between those is Cl–Cl at 4.52 Å.", "Formation energy: −1.658 eV per atom, from Mn's fitted energy and Cl₂'s fitted energy.", "Magnetism: undecided, since the lowest states are too close to rank with confidence. One has opposed spins and no net moment, and the results here are for another, which is ferromagnetic, with a net moment of 5.00 μB per formula unit (μ₀M = 0.702 T). The moments within atomic spheres, whose radii are about 0.4 of each atom's shortest bond and so grow with it, are Mn 4.53, Cl 0.06 μB.", "No state is clearly lower than this one, of those found from six collinear starts. On the structure relaxed from parallel spins, rougher runs with fewer k-points give the states these energies in meV per Mn, by the share of Mn–Mn pairs that are opposed: none at 3.77 Å, none at 6.53 Å and all at 7.09 Å, −0.1; none at 3.77 Å, none at 6.53 Å and half at 7.09 Å, 0.0; parallel, 0; 2/3 at 3.77 Å, 1/3 at 6.53 Å and 1/3 at 7.09 Å, +0.1. With the full k-points, and relaxed only where that promised a gain, the best other state lies 0.1 meV per Mn lower. That is within these runs' error, and here parallel spins are shown. The gap depends on the order: in PBE+U and on the same k-points, the other state, with opposed spins and no net moment, has a gap that is 0.06 eV wider. In the rougher runs, an opposed order at +0.1 meV per Mn has a gap in PBE+U that is 0.27 eV wider than parallel spins'. The list leaves out further states, from +0.5 up.", "Occupations of the d shells' natural orbitals, out of 1 for each spin, with U = 3.9 eV on Mn: Mn, majority 1.00 × 5 and minority 0.09 × 2, 0.02 × 3.", "Band gap (PBE+U): 4.09 eV, indirect, from the zone-boundary point k = (0, 0, 1.5) to Γ. Both edges belong to the majority spin. The least direct gap within one spin is 4.10 eV, at Γ. Here k is in the reciprocal axes of the conventional cell."]}, "run_times": {"this_calculation": ["The learned potential PET-OMat, first guess at the structure, which DFT may not use (3 atoms): 12 s on 4 vCPUs (AMD EPYC).", "PBE+U single point, 12 runs (spin-polarised): from 2 s (3 atoms, 108 k-points) to 6 s (12 atoms, 49 k-points, light settings) on 4 vCPUs, summing to 52 s.", "PBE+U relaxation, 4 runs (spin-polarised): from 9 s (6 atoms, 256 k-points, 2 steps) to 22 s (3 atoms, 108 k-points, 9 steps) on 4 vCPUs, summing to 67 s.", "PBE+U single point with band energies, 2 runs (3 atoms, 512 k-points, spin-polarised): 14 s (bands at 8 k-points) and 17 s (bands at 95 k-points) on 4 vCPUs (Intel Xeon).", "Together these used 11 vCPU-minutes."]}}